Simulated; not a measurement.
{"formula": "MnPd6Cu3", "space_group": "P2_1/m", "property": "orbital make-up of the electronic states", "method": {"name": "r²SCAN, with Löwdin's projections of the states", "program": "our DFT code", "known_error": "In our tests on 61 crystals, our DFT code and VASP agreed within 0.05 eV on a centre and 1 point on a share nine times in ten, but another choice of orbitals often changes a share by 10 to 60% of itself, and typically moves a centre by 0.1 eV, or by 0.3 for an early metal's d and 0.7 for a metal's p."}, "notes": ["Our DFT code projects the states on free atoms' orbitals, made orthogonal by Löwdin's method, and our own script averages over energy, so counts and shares are approximate.", "A shell's centre is the mean energy of the middle 80% of its filled states, over all its element's atoms, and its marks are the means around their 10% and 90% points. Its count includes its share of the bonds, so a formally empty shell has one too.", "Energies are from the Fermi level, and states are counted down to −12 eV. A shell may have gaps between its marks, so its centre is a mean and needn't be a level. Weight in a distant band can pull a mark far out, and the centre too.", "Densities of states are of both spins, and are converged to about 5%, except beside narrow peaks and in dips. Those at the Fermi level are averaged over about 0.1 eV, so beside a steep edge they take in its tail.", "The rest of the states lies in shells that aren't named, such as most elements' outer s, or in no orbital, as between the atoms. Most metals' empty p shells aren't projected on, so their neighbours' counts and shares take in part of that weight.", "The remaining notes are on the crystal's structure and ground state.", "r²SCAN can give a metal moments that are too large, or that the real one lacks, and can choose the wrong order."], "caution": "The crystal's structure or ground state is in some doubt; see the notes after the results.", "structure": {"cell": {"a": 8.173, "b": 3.949, "c": 8.654, "beta": 94.24}, "sites": [["Mn", "2e", 0.0564, 0.25, 0.3956], ["Pd", "2e", 0.1583, 0.25, 0.7061], ["Pd", "2e", 0.367, 0.25, 0.3082], ["Pd", "2e", 0.5399, 0.25, 0.8984], ["Pd", "2e", 0.7413, 0.25, 0.4882], ["Pd", "2e", 0.8447, 0.25, 0.7941], ["Pd", "2e", 0.9442, 0.25, 0.0971], ["Cu", "2e", 0.2519, 0.25, 0.0105], ["Cu", "2e", 0.4493, 0.25, 0.6024], ["Cu", "2e", 0.6517, 0.25, 0.1905]], "relaxed_in": "r²SCAN", "starting_structure": "a calculated one from the Alexandria database"}, "values": {"filled_shells": {"Mn 3d": {"electrons_per_atom": 5.4, "centre_eV": -3.05, "lower_mark_eV": -4.7, "upper_mark_eV": -1.1}, "Pd 4d": {"electrons_per_atom": 9.4, "centre_eV": -2.6, "lower_mark_eV": -4.6, "upper_mark_eV": -0.6}, "Cu 3d": {"electrons_per_atom": 9.8, "centre_eV": -2.1, "lower_mark_eV": -3.8, "upper_mark_eV": -0.8}}, "states_at_the_fermi_level_per_eV_per_atom": 0.59, "mean_states_per_eV_per_atom_in_ranges_from_the_fermi_level": {"−1.5 to 0 eV": 1.81, "−0.3 to 0 eV": 0.98, "0 to 0.3 eV": 0.42, "0 to 1.5 eV": 0.31}, "shares_at_the_fermi_level_percent": {"Pd 4d": 66, "Cu 3d": 12, "Mn 3d": 2, "the rest": 20}, "states_at_the_fermi_level_per_eV_per_atom_of_its_element": {"Mn 3d": 0.14, "Pd 4d": 0.65, "Cu 3d": 0.24}}, "ground_state": {"method": "r²SCAN", "program": "our DFT code", "energy_above_hull_meV_per_atom": 25, "magnetic_order": "antiferromagnetic"}, "notes_on_the_results": {"notes": ["Within 1.5 eV of the Fermi level the density of states, per eV and atom and averaged over about 0.1 eV, is highest (2.40) at −1.45 eV. Within 1.5 eV of the Fermi level it is lowest (0.25) at +0.80 eV.", "The remaining notes are on the crystal's structure and ground state.", "The crystal's relaxation moved far from the starting structure."]}, "run_times": {"this_property": ["Our DFT code, r²SCAN single point with density of states (40 atoms, 81 k-points, 612-point k-mesh for the density of states, spin-polarised): 14 min on 16 vCPUs (Intel Xeon)."]}}